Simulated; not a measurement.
{"formula": "CsCuHfTe2S", "space_group": "Cmcm", "property": "orbital make-up of the electronic states", "method": {"name": "r²SCAN+rVV10, with Löwdin's projections of the states", "program": "our DFT code", "known_error": "In our tests on 61 crystals, our DFT code and VASP agreed within 0.05 eV on a centre and 1 point on a share nine times in ten, but another choice of orbitals often changes a share by 10 to 60% of itself, and typically moves a centre by 0.1 eV, or by 0.3 for an early metal's d and 0.7 for a metal's p."}, "notes": ["Our DFT code projects the states on free atoms' orbitals, made orthogonal by Löwdin's method, and our own script averages over energy, so counts and shares are approximate.", "A shell's centre is the mean energy of the middle 80% of its filled states, over all its element's atoms, and its marks are the means around their 10% and 90% points. Its count includes its share of the bonds, so a formally empty shell has one too.", "Energies are from the valence-band top, and states are counted down to −12 eV, or −17 for Cs 5p, Hf 5d, Te 5s, Te 5p and S 3p. A shell may have gaps between its marks, so its centre is a mean and needn't be a level. Weight in a distant band can pull a mark far out, and the centre too.", "The shares of the highest filled and the lowest empty state are means over any states that are degenerate with them. Those within 0.3 eV can differ, since a flatter band nearby can outweigh that state.", "The rest of the states lies in shells that aren't named, such as most elements' outer s, or in no orbital, as between the atoms. Most metals' empty p shells aren't projected on, so their neighbours' counts and shares take in part of that weight.", "The empty d shell of Cs isn't projected on, so the other atoms' shares take in part of that weight.", "These states are calculated without spin–orbit coupling, which would split Cs 5p, Hf 5d and Te 5p.", "The remaining notes are on the crystal's structure and ground state.", "r²SCAN+rVV10 puts Cu's and Ag's filled d levels too high, so such a compound's gap is typically 0.6 to 1.1 eV too narrow, and can close."], "values": {"filled_shells": {"Cs 5p": {"electrons_per_atom": 6.0, "centre_eV": -9.26, "lower_mark_eV": -9.7, "upper_mark_eV": -8.8}, "Cu 3d": {"electrons_per_atom": 9.7, "centre_eV": -2.62, "lower_mark_eV": -4.0, "upper_mark_eV": -1.2}, "Hf 5d": {"electrons_per_atom": 2.8, "centre_eV": null, "lower_mark_eV": null, "upper_mark_eV": -1.4}, "Te 5s": {"electrons_per_atom": 1.8, "centre_eV": -11.45, "lower_mark_eV": -11.9, "upper_mark_eV": -8.3}, "Te 5p": {"electrons_per_atom": 4.7, "centre_eV": -2.84, "lower_mark_eV": -4.7, "upper_mark_eV": -1.0}, "S 3p": {"electrons_per_atom": 4.9, "centre_eV": -3.92, "lower_mark_eV": -5.6, "upper_mark_eV": -1.1}}, "shares_within_0.3_eV_of_the_valence_band_top_percent": {"Te 5p": 46, "Cu 3d": 24, "S 3p": 22, "Hf 5d": 5, "the rest": 2}, "shares_within_0.3_eV_of_the_conduction_band_bottom_percent": {"Hf 5d": 73, "Te 5p": 13, "Cu 3d": 3, "S 3p": 1, "Te 5s": 1, "the rest": 9}, "shares_of_the_highest_filled_state_percent": {"Te 5p": 51, "S 3p": 25, "Cu 3d": 23, "the rest": 1}, "shares_of_the_lowest_empty_state_percent": {"Hf 5d": 76, "Te 5p": 6, "Cu 3d": 4, "S 3p": 1, "the rest": 13}}, "structure": {"cell": {"a": 4.006, "b": 16.653, "c": 10.172}, "sites": [["Cs", "4c", 0, 0.27, 0.25], ["Cu", "4c", 0, 0.5258, 0.25], ["Hf", "4a", 0, 0, 0], ["Te", "8f", 0, 0.3797, 0.5503], ["S", "4c", 0, 0.9543, 0.25]], "relaxed_in": "r²SCAN+rVV10", "starting_structure": "a calculated one from the Open Quantum Materials Database"}, "ground_state": {"method": "r²SCAN+rVV10", "program": "our DFT code", "energy_above_hull_meV_per_atom": 32, "magnetic_order": "none"}, "notes_on_the_results": {"notes": ["Part of Hf 5d lies far down, among the s bands, which pull its lower mark down to −9.5 eV, and can pull its centre too, which comes out at −3.65 eV, so neither is given as a value.", "The highest energy at which Cs 5p holds most of the states is −8.81 eV, and the next band begins 2.75 eV above that."]}, "run_times": {"this_property": ["Our DFT code, r²SCAN+rVV10 single point with density of states (12 atoms, 192 k-points, 1,176-point k-mesh for the density of states): 73 s on 16 vCPUs (Intel Xeon)."]}}